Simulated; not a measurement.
{"series": "Loss of an alkene from NEt2 in MCl2(NEt2), in the gas", "what_changes": "the central atom, M", "about": "These values are gathered from the members' own records, and the series may have further members that aren't given here. A pair of members is compared in the methods that have both. The methods disagree on it if two put it in opposite orders, each by more than any stated margin, and it's otherwise too close to tell if one is within that margin. Signs are counted likewise. A percentage is null where the mean size is within the margin. Agreement between methods doesn't show that they're right.", "quantities": [{"quantity": "the reaction's enthalpy at 298 K, in kJ/mol", "methods_and_checks": ["Single points, in Gaussian bases, on PBE0-D3(BJ) structures, with shared vibrational and spin–orbit terms. CCSD(T) is in a triple-zeta basis, with MP2's correction to quadruple zeta. A member may never have been made. The check that follows covers only the members that are marked as within it. On 16 measured enthalpies of reductive elimination (of H2, CH4, SiH4 or a halogen, mostly from groups 13 and 14), ωB97M-V is off by a mean of 11 kJ/mol (3.7%), and passes the marks that were set beforehand."], "members": [{"member": "BCl2(NEt2)", "ωB97M-V": 78.9, "PBE0-D3(BJ)": 90.3, "r²SCAN-D4": 81.7, "ωB97M(2)": 82.2, "CCSD(T)": 77.7}, {"member": "AlCl2(NEt2)", "ωB97M-V": 72.0, "PBE0-D3(BJ)": 85.7, "r²SCAN-D4": 75.9, "ωB97M(2)": 74.6, "CCSD(T)": 69.3}, {"member": "GaCl2(NEt2)", "ωB97M-V": 75.6, "PBE0-D3(BJ)": 89.2, "r²SCAN-D4": 80.4, "ωB97M(2)": 79.1, "CCSD(T)": 74.3}, {"member": "InCl2(NEt2)", "note": "The DFT code warned of the saddle in ωB97M-V (changed spin), so that method's value is less sure. Its own record has more doubts.", "ωB97M-V": 76.8, "PBE0-D3(BJ)": 89.6, "r²SCAN-D4": 81.5, "ωB97M(2)": 79.7, "CCSD(T)": 74.4}], "agreement": {"margin": 4.0, "all methods": {"on_each_member's_sign": {"agree": 4, "disagree": 0}, "on_each_pair's_order": {"agree": 1, "disagree": 0, "too_close_to_tell": 5}}, "PBE0-D3(BJ) against ωB97M-V": {"on_each_member's_sign": {"agree": 4, "disagree": 0}, "on_each_pair's_order": {"agree": 1, "disagree": 0, "too_close_to_tell": 5}, "mean_difference": 12.9, "mean_absolute_difference_as_percent_of_the_mean_size": 17.0, "mean_absolute_difference_in_changes_between_members_as_percent_of_their_mean_size": null}, "r²SCAN-D4 against ωB97M-V": {"on_each_member's_sign": {"agree": 4, "disagree": 0}, "on_each_pair's_order": {"agree": 2, "disagree": 0, "too_close_to_tell": 4}, "mean_difference": 4.05, "mean_absolute_difference_as_percent_of_the_mean_size": 5.3, "mean_absolute_difference_in_changes_between_members_as_percent_of_their_mean_size": null}, "ωB97M(2) against ωB97M-V": {"on_each_member's_sign": {"agree": 4, "disagree": 0}, "on_each_pair's_order": {"agree": 2, "disagree": 0, "too_close_to_tell": 4}, "mean_difference": 3.07, "mean_absolute_difference_as_percent_of_the_mean_size": 4.1, "mean_absolute_difference_in_changes_between_members_as_percent_of_their_mean_size": null}, "CCSD(T) against ωB97M-V": {"on_each_member's_sign": {"agree": 4, "disagree": 0}, "on_each_pair's_order": {"agree": 2, "disagree": 0, "too_close_to_tell": 4}, "mean_difference": -1.9, "mean_absolute_difference_as_percent_of_the_mean_size": 2.5, "mean_absolute_difference_in_changes_between_members_as_percent_of_their_mean_size": null}}}, {"quantity": "the saddle point's enthalpy over the separate reactants at 298 K, in kJ/mol", "methods_and_checks": ["Single points, in Gaussian bases, on PBE0-D3(BJ) structures, with shared vibrational and spin–orbit terms. CCSD(T) is in a triple-zeta basis, with MP2's correction to quadruple zeta. A member may never have been made. The check that follows covers only the members that are marked as within it. A check on 9 measured activation energies (of β-hydride elimination from alkyls of B, Al and Ga, and of the decay of SiH4, Si2H6 and GeH4) missed its marks, as only 5 gave a saddle in PBE0. With ωB97M-V added for such saddles, 9 of the same cases give one, and ωB97M-V is off by a mean of 10 kJ/mol (6.3%), and most on Si2H6, whose saddle lies under its products. Its changes between like molecules are 83% off, and too few are clear for a verdict."], "members": [{"member": "BCl2(NEt2)", "ωB97M-V": 343.4, "PBE0-D3(BJ)": 335.0, "r²SCAN-D4": 317.3, "ωB97M(2)": 347.6, "CCSD(T)": 347.7}, {"member": "GaCl2(NEt2)", "ωB97M-V": 306.4, "PBE0-D3(BJ)": 287.0, "r²SCAN-D4": 274.4, "ωB97M(2)": 306.3, "CCSD(T)": 302.5}, {"member": "InCl2(NEt2)", "note": "The DFT code warned of the saddle in ωB97M-V (changed spin), so that method's value is less sure. The DFT code warned of the saddle in ωB97M(2) (changed spin), so that method's value is less sure. The DFT code warned of the saddle in r²SCAN-D4 (changed spin, unstable start), so that method's value is less sure.", "ωB97M-V": 284.4, "PBE0-D3(BJ)": 252.6, "r²SCAN-D4": 234.9, "ωB97M(2)": 278.6, "CCSD(T)": 264.5}], "agreement": {"margin": 4.0, "all methods": {"on_each_member's_sign": {"agree": 3, "disagree": 0}, "on_each_pair's_order": {"agree": 3, "disagree": 0}}, "PBE0-D3(BJ) against ωB97M-V": {"on_each_member's_sign": {"agree": 3, "disagree": 0}, "on_each_pair's_order": {"agree": 3, "disagree": 0}, "mean_difference": -19.9, "mean_absolute_difference_as_percent_of_the_mean_size": 6.4, "mean_absolute_difference_in_changes_between_members_as_percent_of_their_mean_size": 39.7}, "r²SCAN-D4 against ωB97M-V": {"on_each_member's_sign": {"agree": 3, "disagree": 0}, "on_each_pair's_order": {"agree": 3, "disagree": 0}, "mean_difference": -35.9, "mean_absolute_difference_as_percent_of_the_mean_size": 11.5, "mean_absolute_difference_in_changes_between_members_as_percent_of_their_mean_size": 39.7}, "ωB97M(2) against ωB97M-V": {"on_each_member's_sign": {"agree": 3, "disagree": 0}, "on_each_pair's_order": {"agree": 3, "disagree": 0}, "mean_difference": -0.567, "mean_absolute_difference_as_percent_of_the_mean_size": 1.1, "mean_absolute_difference_in_changes_between_members_as_percent_of_their_mean_size": 16.9}, "CCSD(T) against ωB97M-V": {"on_each_member's_sign": {"agree": 3, "disagree": 0}, "on_each_pair's_order": {"agree": 3, "disagree": 0}, "mean_difference": -6.5, "mean_absolute_difference_as_percent_of_the_mean_size": 3.0, "mean_absolute_difference_in_changes_between_members_as_percent_of_their_mean_size": 41.0}}}]}